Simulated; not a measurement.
{"formula": "MnNbS4", "space_group": "P2/m", "property": "plasma frequency and Fermi velocity", "method": {"name": "r²SCAN+rVV10", "program": "The DFT code and BoltzTraP2 26.3.1", "known_error": "In our tests on 28 metals, its plasma frequencies missed the measured ones by 13% in the median and were mostly too high, most of all in the magnets Fe and FeSn, at 1.7 and 2.6 times the measured."}, "notes": ["BoltzTraP2 interpolated the bands from 1245 irreducible k-points. The sums over the Fermi surface are at 300 K, without spin–orbit coupling. The plasma frequency is Drude's, unscreened. All electrons are taken to have one mean free path λ, which isn't calculated. Correlations that make electrons heavier are left out.", "These are the figures of the magnetic order that is given, and can change much with that order.", "The remaining notes are on the crystal's structure and ground state.", "Without a U, r²SCAN+rVV10 can turn an insulating sulfide or selenide with moments into a metal, as r²SCAN did GaV₄S₈ in our tests, though most such metals had no gap in HSE06 either.", "r²SCAN+rVV10 can give a metal moments that are too large, or that the real one lacks, and can choose the wrong order."], "structure": {"cell": {"a": 5.923, "b": 3.436, "c": 6.152, "beta": 107.84}, "sites": [["Mn", "1a", 0, 0, 0], ["Nb", "1e", 0.5, 0.5, 0], ["S", "2m", 0.2433, 0, 0.756], ["S", "2n", 0.2391, 0.5, 0.2367]], "relaxed_in": "r²SCAN+rVV10", "starting_structure": "a calculated one from the Alexandria database"}, "values": {"plasma_frequency_eV": 2.66, "rms_fermi_velocity_1e5_m_per_s": 3.96, "resistivity_times_mean_free_path_1e-16_ohm_m2": 29.4, "lowest_plasma_frequency_eV": 1.19, "highest_plasma_frequency_eV": 3.37, "resistivity_times_mean_free_path_along_best_axis_1e-16_ohm_m2": 19.2, "resistivity_times_mean_free_path_along_worst_axis_1e-16_ohm_m2": 114, "spin_polarisation_of_current_percent": 44}, "ground_state": {"method": "r²SCAN+rVV10", "program": "dft", "energy_above_hull_meV_per_atom": 81, "magnetic_order": "ferromagnetic"}, "notes_on_the_results": {"notes": ["The plasma frequency is 3.37 eV along b, 2.89 at 2° from a and 1.19 at 2° from the normal to the ab plane, with a root mean square of 2.66.", "The resistivity times λ is 19.2 × 10⁻¹⁶ Ω m² along b, 24.3 at 2° from a and 114 at 2° from the normal to the ab plane, with a harmonic mean of 29.4.", "The mean plasma frequency is 2.25 eV for the majority spin and 1.41 eV for the minority spin, which add in squares. In these sums the two spins have 0.23 and 0.11 states per eV and atom, with root-mean-square velocities of 4.10 and 3.67 × 10⁵ m/s. With one relaxation time, the current's spin polarisation is 44%, in favour of the majority spin."]}, "run_times": {"this_property": ["r²SCAN+rVV10 single point with band energies, 6 runs (6 atoms, 864 k-points, spin-polarised): from 16 s (bands at 180 k-points) to 25 s (bands at 475 k-points) on 16 vCPUs (AMD EPYC), summing to 2.1 min.", "BoltzTraP2, band interpolation and Boltzmann transport, 3 runs (6 atoms, 6 bands): from 4 s (180 irreducible k-points) to 8 s (1,245 irreducible k-points) on 4 vCPUs (Intel Xeon), summing to 16 s.", "Together these used 34 vCPU-minutes."]}}